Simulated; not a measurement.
{"formula": "HfTiO4", "space_group": "P-1", "property": "point defect", "of": {"defect": "Nb on Ti's site"}, "method": {"name": "HSE06 supercell at one k-point, with the atoms relaxed from where r²SCAN left them after a search in PBEsol, and corrected for its size, with r²SCAN's changes of energy in a larger supercell of 192 atoms", "program": "VASP 6.6.1, with our DFT code for the band gap and the permittivities, and pydefect 0.10.1 for the correction", "known_error": "Twenty donors' levels were 0.13 eV from measured ones on average, but the eight deeper than 0.1 eV were 0.3 off and the worst 1.2; those tests had no larger supercell and no relaxation in the hybrid."}, "notes": ["Charges from +1 to −1 were calculated, in a supercell of 96 atoms whose images lie 10.7 Å apart. There, at one mean-value k-point, away from Γ, VASP relaxed 17 defect structures with PBEsol, and then, with r²SCAN, the best at each charge that the defect held. A relaxation stops, often at its first step in the second functional, once it is predicted to gain under 4 meV more in the first or 8 meV in the second, and that gain is counted. One that runs out of steps may have up to 50 meV left. The size correction (after Kumagai and Oba) uses a static permittivity of 18 to 30 by axis.", "Only the nearest neighbours are listed, so longer bonds may be left out.", "In such a compound of Ti, HSE06's gap may be too wide as well as too narrow, and the levels' depths err with it.", "The remaining notes are on the crystal's structure and ground state.", "In a wide-gap oxide of Ti, V, Nb, Ta, Mo or W, the gap in r²SCAN is typically 0 to 15% below the measured edge of absorption, by our tests."], "values": {"host_band_gap_eV": 4.95, "stable_charges": [1, 0], "further_charges_may_be_stable": true, "transition_levels": [{"charges": "+1/0", "above_valence_band_eV": 3.89, "below_conduction_band_eV": 1.07}], "capture_of_a_carrier": {"charge_before": 0, "captures": "hole", "zero_phonon_line_eV": 3.89, "relaxation_energy_eV": 0.89, "mean_phonon_energy_meV": 84, "huang_rhys_factor": 10.7, "classical_barrier_to_nonradiative_capture_eV": 2.52, "emission_peak_if_radiative_eV": 3.0, "emission_width_at_300_K_eV": 0.67}}, "structure": {"cell": {"a": 4.88, "b": 5.021, "c": 5.354, "alpha": 94.65, "beta": 92.22, "gamma": 94.22}, "sites": [["Hf", "2i", 0.0248, 0.2801, 0.2184], ["Ti", "2i", 0.473, 0.2427, 0.6911], ["O", "2i", 0.218, 0.0831, 0.8826], ["O", "2i", 0.2474, 0.5915, 0.0779], ["O", "2i", 0.2557, 0.524, 0.5628], ["O", "2i", 0.291, 0.0434, 0.3849]], "relaxed_in": "r²SCAN", "starting_structure": "an ordered model of a disordered alloy, made by putting other elements into a structure from the Materials Project or the Crystallography Open Database and relaxing it with the learned potential PET-OMat"}, "ground_state": {"method": "r²SCAN", "program": "our DFT code", "energy_above_hull_meV_per_atom": 16, "magnetic_order": "none"}, "notes_on_the_results": {"notes": ["VASP then relaxed the perfect cell and three of the defect's structures in HSE06, on the same lattice. The perfect cell's atoms moved by up to 0.02 Å, which gained 0.07 eV, and the defect's structures were given the same moves beforehand. The valence-band top is the perfect cell's highest level, moved by r²SCAN's step from its k-point to the true top. The gap of 4.95 eV is HSE06's by our DFT code on r²SCAN's structure, plus the 0.04 eV by which relaxing widened it at the cell's k-point. These values leave out spin–orbit coupling, which hardly changes the ground state's gap.", "With r²SCAN, VASP also relaxed the states that are stable or nearly so in a larger supercell, of 192 atoms whose images lie 13.5 Å apart, and corrected them likewise. That changed their energies by +0.01 eV at +1 and −0.01 eV at 0. HSE06 wasn't run in that cell, and its energies at those charges are given the same changes.", "As the Fermi level rises through the gap, the defect's charge goes from +1 to 0. (+1/0) lies 3.89 eV above the valence-band top and 1.07 eV below the conduction-band bottom. No negative state was found to be stable in the gap.", "Counting from the valence-band top, the study from r²SCAN's energies, in HSE06's gap of 4.91 eV on r²SCAN's structure, has (+1/0) at 3.91 eV.", "At a charge of +1, it has 6 O at 1.87 to 2.27 Å, where Ti had 6 O at 1.81 to 2.28 Å. At a charge of 0, with one unpaired electron and 87% of the atoms' spin on one Nb, it has 6 O at 1.96 to 2.27 Å, where Ti had 6 O at 1.81 to 2.28 Å.", "At a charge of −1 the run of a structure that isn't among the stable ones in r²SCAN didn't finish soundly, and is left out.", "The defect's own relaxation in HSE06 gained 0.01 eV at +1 and 0.03 eV at 0.", "At a charge of 0 the defect can capture a hole from the valence-band top, which frees 3.89 eV. The atoms then move, by 1.8 amu^½ Å in mass-weighted distance, and give 0.89 eV to phonons, so the emission peaks at 3.00 eV. Of that relaxation, 0.30 eV is the correction for the cell's size, mostly for the ions' polarisation beyond it. The motion and its forces are only those within the cell. By the forces that set off that motion, the phonons' mean energy is 84 meV, and so the Huang–Rhys factor is 11. That makes the band 0.64 eV wide at half its height in the cold, and 0.67 eV at 300 K. The two states' parabolas cross 2.5 eV up, which is the classical barrier to capture without light. Any error in HSE06's gap passes into these energies. Stiff modes rule the phonons' mean energy, so the Huang–Rhys factor is a lower bound. In our one test, HSE06 put the emission of C in GaN 0.6 eV too low.", "Where Nb has a partly filled d or f shell, its levels are less sure, since its starting structures and spins come from semilocal functionals, and a hybrid too can misplace such a shell. At a charge of −1 the extra electrons spread widely from each of the search's usual starting structures that settled in PBEsol, whose conduction band lies too low. A DX centre isn't ruled out."]}, "run_times": {"this_property": ["Our DFT code, r²SCAN single point (12 atoms, 80 k-points): 9 s on 4 vCPUs (Intel Xeon 6975P-C).", "Our DFT code, HSE06 single point with band energies (12 atoms, 48 k-points, bands at 8 k-points): 93 s on 16 vCPUs (AMD EPYC).", "Our DFT code, r²SCAN single point with band energies (12 atoms, 160 k-points, bands at 4 k-points): 17 s on 4 vCPUs (Intel Xeon 6975P-C).", "Our DFT code, r²SCAN DFPT Γ-point phonons, permittivity and Born charges with their ground state (12 atoms, 80 k-points, further k-points of its own for the field's response): 1.7 min on 4 vCPUs (Intel Xeon Platinum 8488C).", "pydefect, finite-size charge corrections, 21 runs: 2 to 4 s each on 4 vCPUs, summing to 50 s.", "Its runs, timed or not, include those on the perfect crystal, and the semilocal search for the defect's structures."]}}